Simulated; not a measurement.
{"formula": "MgAu5Zn6", "space_group": "Immm", "property": "electric field gradients and quadrupole couplings", "method": {"name": "r²SCAN", "program": "dft", "known_error": "These runs use's own PAW data, which differ from the ground state's."}, "notes": ["The gradients are for atoms at rest. Vzz is the tensor's principal value of largest size. A coupling is the size of eQVzz/h, for the isotope's tabulated quadrupole moment Q (Stone, IAEA, INDC(NDS)-0833, 2021). A site's number counts its element's sites in the structure's order.", "Spin–orbit coupling is left out, which can move the gradients at and beside Au. In our tests it moved some heavy elements' by next to nothing, and Bi's in Bi₂Se₃ by over half."], "caution": "Some of these results are doubtful; see the notes after them.", "structure": {"cell": {"a": 4.269, "b": 6.978, "c": 12.716}, "sites": [["Mg", "2a", 0, 0, 0], ["Au", "2d", 0.5, 0, 0.5], ["Au", "4i", 0, 0, 0.3207], ["Au", "4j", 0.5, 0, 0.1487], ["Zn", "4h", 0, 0.2264, 0.5], ["Zn", "8l", 0, 0.265, 0.1708]], "relaxed_in": "r²SCAN", "starting_structure": "a calculated one from the Alexandria database"}, "values": {"sites": {"Mg": {"Vzz_1e21_V_per_m2": 1.0, "asymmetry": 0.42, "isotope": "25Mg", "quadrupole_coupling_size_MHz": 4.8, "highest_NQR_line_MHz": 1.39}, "Au1": {"Vzz_1e21_V_per_m2": -4.19, "asymmetry": 0.68, "Vzz_axis": "along b", "isotope": "197Au", "quadrupole_coupling_size_MHz": 55.4, "highest_NQR_line_MHz": 29.7}, "Au2": {"Vzz_1e21_V_per_m2": 7.07, "asymmetry": 0.22, "Vzz_axis": "along b", "isotope": "197Au", "quadrupole_coupling_size_MHz": 93.5, "highest_NQR_line_MHz": 47.2}, "Au3": {"Vzz_1e21_V_per_m2": -3.14, "asymmetry": 0.92, "Vzz_axis": "along c", "isotope": "197Au", "quadrupole_coupling_size_MHz": 41.5, "highest_NQR_line_MHz": 23.5}, "Zn1": {"Vzz_1e21_V_per_m2": null}, "Zn2": {"Vzz_1e21_V_per_m2": 2.26, "asymmetry": 0.64, "isotope": "67Zn", "quadrupole_coupling_size_MHz": 6.66, "highest_NQR_line_MHz": 1.87}}}, "ground_state": {"method": "r²SCAN", "program": "dft", "energy_above_hull_meV_per_atom": 44, "magnetic_order": "none"}, "notes_on_the_results": {"notes": ["In 10²¹ V/m², Vzz comes out as +0.25 (asymmetry 0.29) at Zn1. That isn't given as a value, since it changes much with the k-points.", "At Au1, a coarser mesh of k-points changes the gradient by 13%.", "At Au2, a coarser mesh of k-points changes the gradient by 7%.", "At Au3, a coarser mesh of k-points changes the gradient by 17%.", "By Löwdin's projections in the DFT code, Au1's d orbitals hold 9.77 electrons, and dxy + dx²−y² − (dxz + dyz)/2 − dz² is +0.01, with z along the axis of Vzz; Au2's d orbitals hold 9.79 electrons, and dxy + dx²−y² − (dxz + dyz)/2 − dz² is 0.00, with z along the axis of Vzz; Au3's d orbitals hold 9.78 electrons, and dxy + dx²−y² − (dxz + dyz)/2 − dz² is 0.00, with z along the axis of Vzz. These counts move charge from anions to cations, so they compare only between sites with like neighbours, and to about 0.03 electron. A positive imbalance makes Vzz more positive, but uneven p orbitals, which aren't counted, often outweigh it.", "The gradient at Au1, Au2 and Au3 is less sure than the known error says. Those of linear gold(I) were 11 to 38% too small, and those of square-planar gold(III) up to 1.9 mm/s off, most of all where the measured one is near zero.", "At Mg and Zn2, a coarser mesh of k-points may change the gradient by up to a quarter, or by 0.04 × 10²¹ V/m² where it is small.", "Where the asymmetry is near 1, Vzz's sign and axis say little."]}, "run_times": {"this_property": ["r²SCAN single point with electric field gradients (12 atoms, 1,080 k-points): 1.9 min on 4 vCPUs (Intel Xeon).", "r²SCAN single point with electric field gradients on a coarser k-mesh as a check (12 atoms, 480 k-points): 59 s on 4 vCPUs (Intel Xeon).", "r²SCAN single point (12 atoms, 480 k-points): 15 s on 16 vCPUs (AMD EPYC).", "Together these used 15 vCPU-minutes."]}}